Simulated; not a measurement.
{"formula": "BaSnO3", "space_group": "Pm-3m", "property": "a calculation that gave no result", "of": {"calculation": "a search for hops in a learned potential", "settings": {"ion": "O", "by": "interstitial"}}, "method": {"name": "a search for hops in a learned potential, for the crystal as relaxed in r²SCAN", "program": "UPET 0.3.1, and the DFT code"}, "notes": ["The remaining notes are on the crystal's structure and ground state.", "The gap of an oxide of Zn, Cd, In or tetravalent Sn in r²SCAN is often half the real one."], "structure": {"cell": {"a": 4.131}, "sites": [["Ba", "1a", 0, 0, 0], ["Sn", "1b", 0.5, 0.5, 0.5], ["O", "3c", 0, 0.5, 0.5]], "relaxed_in": "r²SCAN", "starting_structure": "a measured one from the Crystallography Open Database"}, "ground_state": {"method": "r²SCAN", "program": "dft", "energy_above_hull_meV_per_atom": 0, "magnetic_order": "none"}, "notes_on_the_results": {"notes": ["No barrier is given for interstitial O, since the search in the learned potential failed to reach the saddle of a hop that may decide the barrier, and a second search, in PET-OMat, gave no sound path either. So DFT had no sound path to calculate. The search ran in the learned potential PET-MAD, in a supercell of 80 atoms that repeats every 11.7 Å, with the crystal's lattice held. The interstitial and its saddles were then relaxed again in a cell of 320 atoms (16.5 Å), whose energies are given. The potential has no notion of charge. The interstitial is at (0.09, 0.35, 0.50), with 1 Sn at 2.01 Å and 1 O at 1.44 Å. Energies are counted from the interstitial's lowest form. The lowest hops are one of 0.73 Å along ⟨210⟩, with its saddle at 0.64 eV; one of 2.75 Å, at 1.02 eV in the smaller cell; one of 3.19 Å, at 1.03 eV; another of 3.19 Å, at 1.08 eV. A saddle that is given only for the smaller cell couldn't be followed into the larger. Of 10 candidate hops, 4 were followed to a saddle. As the potential relaxes them, without DFT, the hops that it followed to a saddle cross the crystal in all three directions at 1.02 eV, which is at best an upper limit. That figure doesn't count as a value. Halfway along, and roughly relaxed by the potential in the smaller cell, one hop whose saddle wasn't reached lies at 0.31 eV. The search broke down there, so that is no result. Every barrier, place, length and energy here, but the perfect crystal's, comes from structures that the learned potential relaxed and DFT didn't. Fixed settings of the search for hops, unless a run says otherwise: BFGS relaxes the defect's forms to 0.015 eV/Å or for 150 steps, whichever comes first. A band starts with 5 to 9 images between its ends, and has springs of 1 eV/Å² and the improved tangent. FIRE moves it to 0.3 eV/Å or for 25 steps, and then, with its top image climbing and looser limits for the others, to 0.04 eV/Å or for 80 steps. A band that passes a resting place is split there. A top image that hasn't settled is then moved on its own, by BFGS. A hop is given up if its ends relax to other places, if over 0.12 eV/Å is left on its top image, or if an atom jumps over 2.2 Å between images. In a larger cell BFGS relaxes each form and saddle to 0.01 eV/Å or for 110 steps, with a saddle kept from moving along its band. Any band still running 120 minutes into the search is stopped, and so is any relaxation at 180 minutes. Within one search, any second potential only recalculates the energies, with no atom moved, and its figures aren't given here."]}, "run_times": {"this_calculation": ["The learned potential PET-MAD, relaxations and nudged elastic bands for an interstitial's hops (81 atoms, at least 4 paths, minima and saddles relaxed again with 321 atoms): 12 min on 16 vCPUs (Intel Xeon).", "The learned potential PET-OMat, relaxations and nudged elastic bands for an interstitial's hops (81 atoms, at least 3 paths, minima and saddles relaxed again with 321 atoms): 5.6 min on 16 vCPUs (Intel Xeon).", "Together these used 4.7 vCPU-hours."]}}